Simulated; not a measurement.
{"formula": "SrZnAs2O7", "space_group": "P2_1/c", "property": "Seebeck coefficient against doping and temperature", "of": {"carriers": "electrons"}, "method": {"name": "Boltzmann equation at a constant relaxation time, on HSE06's bands with spin–orbit coupling, as our own script fitted them to its levels and r²SCAN's", "program": "The DFT code and BoltzTraP2 26.3.1", "known_error": "In our only tests with gaps over 1 eV in r²SCAN, on three oxides and TiCoSb, whose gaps reach 2.2 eV, it fell short of all 14 measured coefficients, typically by a third. Our checks add no k-points between the lines that a note describes, so a value can occasionally be off by several times what they show, above all where many bands cross near an edge, as in a supercell."}, "notes": ["Each mass is that of one parabolic band with as many electrons and the same conductivity or Seebeck coefficient.", "The values without an axis are for grains of all orientations side by side. In so low a symmetry the axes are the conductivity's principal ones, which are found anew at each doping and temperature.", "While one sign of carrier conducts, the coefficient depends on how the relaxation time changes with energy, and not on its length. The second set of values has scattering in proportion to the density of states, which in doped crystals missed measurements by more, nearly always falling short, and sometimes had the wrong sign.", "The highest power factor is sought among the dopings of 10¹⁷ to 10²¹ per cm³ that give the coefficient the carriers' own sign, and leave the Fermi level within 0.5 eV of the gap.", "Doping only moves the Fermi level in the static crystal's bands, which is crude at 10²¹ per cm³. Phonon drag and polarons are left out, and whether the crystal can be so doped or so heated isn't calculated.", "The remaining notes are on the crystal's structure and ground state.", "The gap in r²SCAN is typically 20 to 30% too narrow, by our tests."], "caution": "Some of these results are doubtful; see the notes after them.", "structure": {"cell": {"a": 5.528, "b": 8.341, "c": 14.142, "beta": 111.89}, "sites": [["Sr", "4e", 0.0098, 0.17, 0.2185], ["Zn", "4e", 0.2719, 0.6437, 0.6099], ["As", "4e", 0.3417, 0.1941, 0.0142], ["As", "4e", 0.4166, 0.0233, 0.6616], ["O", "4e", 0.0979, 0.1725, 0.9009], ["O", "4e", 0.1737, 0.0463, 0.7023], ["O", "4e", 0.279, 0.0984, 0.1076], ["O", "4e", 0.3086, 0.6178, 0.7661], ["O", "4e", 0.3172, 0.1005, 0.5376], ["O", "4e", 0.3516, 0.6551, 0.4757], ["O", "4e", 0.4984, 0.1669, 0.3472]], "relaxed_in": "r²SCAN", "starting_structure": "a calculated one from the Materials Cloud three-dimensional crystals database, as copied in the data set Massive Atomic Diversity"}, "values": {"net_doping_per_cm3": [1e+18, 1e+19, 1e+20, 1e+21], "seebeck_coefficient_microvolt_per_K": {"300 K": [-385, -196, -61, null], "600 K": [-476, -281, -112, null], "900 K": [-530, -334, -153, null]}, "seebeck_coefficient_with_scattering_by_density_of_states_microvolt_per_K": {"300 K": [-340, -156, -38, null], "600 K": [-428, -235, -76, null], "900 K": [-479, -284, -110, null]}, "seebeck_coefficient_by_axis_microvolt_per_K": {"best conducting": {"300 K": [-385, -196, -61, null], "600 K": [-476, -281, -113, null], "900 K": [-530, -334, -154, null]}, "second": {"300 K": [-385, -196, -61, null], "600 K": [-476, -281, -112, null], "900 K": [-530, -334, -154, null]}, "third": {"300 K": [-385, -196, -61, null], "600 K": [-476, -281, -112, null], "900 K": [-530, -334, -153, null]}}, "conductivity_over_relaxation_time_1e18_per_ohm_m_s": {"300 K": [0.064, 0.64, 6.0, null], "600 K": [0.062, 0.62, 5.9, null], "900 K": [0.06, 0.6, 5.8, null]}, "conductivity_over_relaxation_time_by_axis_1e18_per_ohm_m_s": {"best conducting": {"300 K": [0.066, 0.66, 6.2, null], "600 K": [0.064, 0.64, 6.1, null], "900 K": [0.062, 0.62, 6.0, null]}, "second": {"300 K": [0.064, 0.63, 6.0, null], "600 K": [0.062, 0.62, 5.9, null], "900 K": [0.06, 0.6, 5.8, null]}, "third": {"300 K": [0.062, 0.62, 5.8, null], "600 K": [0.06, 0.6, 5.7, null], "900 K": [0.058, 0.58, 5.6, null]}}, "fermi_level_above_the_conduction_band_bottom_eV": {"300 K": [-0.05, 0.02, 0.17, null], "600 K": [-0.16, -0.03, 0.16, null], "900 K": [-0.28, -0.1, 0.14, null]}, "conductivity_mass_in_electron_masses": {"300 K": [0.44, 0.44, 0.47, null], "600 K": [0.45, 0.46, 0.48, null], "900 K": [0.47, 0.47, 0.49, null]}, "seebeck_mass_in_electron_masses": {"300 K": [0.43, 0.43, 0.44, null], "600 K": [0.44, 0.44, 0.45, null], "900 K": [0.44, 0.44, 0.45, null]}, "highest_power_factor_over_relaxation_time_1e10_W_per_m_K2_s": {"300 K": 2.7, "600 K": 7.6, "900 K": 14}, "doping_at_that_power_factor_per_cm3": {"300 K": 3e+19, "600 K": 7e+19, "900 K": 1e+20}, "seebeck_coefficient_at_that_power_factor_microvolt_per_K": {"300 K": -131, "600 K": -131, "900 K": -133}, "gap_of_these_bands_eV": 5.11}, "ground_state": {"method": "r²SCAN", "program": "dft", "energy_above_hull_meV_per_atom": 0, "magnetic_order": "none"}, "notes_on_the_results": {"notes": ["The bands are r²SCAN's, corrected by a fit to HSE06's own levels at 34 k-points. Near the edges the fit misses a point that is left out of it by about 3 meV, on average.", "The bands have a gap of 5.11 eV, against a gap of 3.79 eV in r²SCAN with spin–orbit coupling.", "The sums count the calculated bands' states within 1.2 eV of the band edges, with BoltzTraP2's limit on the Fermi function's argument (fd._FD_XMAX) set to 60. For the second set, our script finds the mean squared velocity at each energy in bins of 0.005 meV, on up to eight randomly shifted k-meshes.", "BoltzTraP2 interpolated the bands from 495 k-points that symmetry leaves distinct, and misses further points near the edges by about 1 meV. The crystal's lattice planes lie up to 13.1 Å apart, so each k-point near a band edge was put on a line of 16 across the zone, at right angles to those planes. As a check, the sums were repeated with lines of half as many, and with a Fourier series that is smoother from one line to the next, each time with other random shifts. That changes the given tables of Seebeck coefficients and conductivities by 2% or less, with a coefficient's size taken as at least 86 μV/K and at most 500.", "A null Seebeck coefficient at one doping is where the Fermi level would lie over 0.5 eV beyond the gap, which wasn't calculated."]}, "run_times": {"this_property": ["r²SCAN+SOC single point with band energies, 6 runs (44 atoms, 16 k-points): from 47 s (bands at 4 k-points) to 2.6 min (bands at 22 k-points) on 16 vCPUs (Intel Xeon), summing to 11 min.", "Gaussian-process model of a hybrid's correction to the bands, 3 runs: 2 s each on 4 vCPUs (Intel Xeon), summing to 6 s.", "HSE06+SOC single point with band energies, 5 runs (44 atoms, 6 k-points, bands at 6 k-points, light settings): 4.5 to 5.0 min each on 32 vCPUs (Intel Xeon), summing to 23 min.", "r²SCAN+SOC single point with band energies, 9 runs (44 atoms, 16 k-points): from 2.3 min to 6.2 min (both of those: bands at 44 k-points) on 16 vCPUs (Intel Xeon), summing to 46 min.", "BoltzTraP2, band interpolation and Boltzmann transport, 3 runs (44 atoms, 32 bands): from 39 s to 56 s (both of those: 495 irreducible k-points) on 4 vCPUs (AMD EPYC), summing to 2.3 min.", "Together these used 28 vCPU-hours."]}}